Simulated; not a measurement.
{"series": "Core levels after a step on several surfaces: first AlMe₂Cl monomer binds at X–H and loses Me as CH₄; and in this step O₃ enters a C–H bond of the grafted group's Me", "what_changes": "the surface", "about": "These values are gathered from the members' own records, and the series may have further members that aren't given here. A pair of members is compared in the methods that have both. The methods disagree on it if two put it in opposite orders, each by more than any stated margin, and it's otherwise too close to tell if one is within that margin. Signs are counted likewise. A percentage is null where the mean size is within the margin. Agreement between methods doesn't show that they're right.", "quantities": [{"quantity": "Al 2p3/2 binding energy from the clean face's vacuum level, in eV", "methods_and_checks": ["Plane-wave PAW DFT in VASP 6.6.1, as the difference of total energies with and without a core hole, corrected on a surface for the hole's periodic images. Each functional takes the same structure, which r²SCAN+rVV10 in our DFT code relaxed, mostly from a learned potential's proposal. Each element's binding energies are tied to one measured line, so the functionals' agreement on their size shows little, and it's their changes between members that test them. The runs have a frozen core, and on our test molecules r²SCAN's 2p shifts of Al, Si, P and S were on average 6 to 7% larger than all-electron PySCF's, by up to 0.6 eV, and some metals' were off by as large a share or more. A small shift whose initial- and final-state parts nearly cancel can be off by a larger one. A member with unlike atoms of an element gives the sort that its note names. Unless the quantity names an element, that atom can be of another element from one member to the next, as the one that binds comes first. Outside metals each face has its own zero, its vacuum level, so a change of binding energy between faces includes that of their potentials, and spectra wouldn't show it as it stands. Members can differ in their site and coverage, and their own records have the known errors."], "members": [{"member": "hydroxylated α-Al₂O₃(0001), with 15.3 bridging OH per nm²", "note": "2p3/2 of Al in CH3AlClO3, bonded to C and Cl, and to 3 O of the surface; its sort is unchecked against measurements", "r²SCAN": 78.02, "HSE06": 77.97, "PBEsol": 77.82}, {"member": "α-cristobalite SiO₂(101) with 4.9 single silanols per nm²", "note": "2p3/2 of Al in CH3AlClO3, bonded to C and Cl, and to 2 O of the surface; its sort is unchecked against measurements", "r²SCAN": 80.23, "HSE06": 80.21, "PBEsol": 80.04}], "agreement": {"margin": 0.1, "all methods": {"on_each_member's_sign": {"agree": 2, "disagree": 0}, "on_each_pair's_order": {"agree": 1, "disagree": 0}}, "HSE06 against r²SCAN": {"on_each_member's_sign": {"agree": 2, "disagree": 0}, "on_each_pair's_order": {"agree": 1, "disagree": 0}, "mean_difference": -0.035, "mean_absolute_difference_as_percent_of_the_mean_size": 0.0, "mean_absolute_difference_in_changes_between_members_as_percent_of_their_mean_size": 1.4}, "PBEsol against r²SCAN": {"on_each_member's_sign": {"agree": 2, "disagree": 0}, "on_each_pair's_order": {"agree": 1, "disagree": 0}, "mean_difference": -0.195, "mean_absolute_difference_as_percent_of_the_mean_size": 0.2, "mean_absolute_difference_in_changes_between_members_as_percent_of_their_mean_size": 0.5}}}, {"quantity": "Cl 2p3/2 binding energy from the clean face's vacuum level, in eV", "methods_and_checks": ["Plane-wave PAW DFT in VASP 6.6.1, as the difference of total energies with and without a core hole, corrected on a surface for the hole's periodic images. Each functional takes the same structure, which r²SCAN+rVV10 in our DFT code relaxed, mostly from a learned potential's proposal. Each element's binding energies are tied to one measured line, so the functionals' agreement on their size shows little, and it's their changes between members that test them. The runs have a frozen core, and on our test molecules r²SCAN's 2p shifts of Al, Si, P and S were on average 6 to 7% larger than all-electron PySCF's, by up to 0.6 eV, and some metals' were off by as large a share or more. A small shift whose initial- and final-state parts nearly cancel can be off by a larger one. A member with unlike atoms of an element gives the sort that its note names. Unless the quantity names an element, that atom can be of another element from one member to the next, as the one that binds comes first. Outside metals each face has its own zero, its vacuum level, so a change of binding energy between faces includes that of their potentials, and spectra wouldn't show it as it stands. Members can differ in their site and coverage, and their own records have the known errors."], "members": [{"member": "hydroxylated α-Al₂O₃(0001), with 15.3 bridging OH per nm²", "note": "2p3/2 of Cl in CH3AlClO3, bonded to Al; its sort is unchecked against measurements", "r²SCAN": 202.28, "HSE06": 202.22, "PBEsol": 202.36}, {"member": "α-cristobalite SiO₂(101) with 4.9 single silanols per nm²", "note": "2p3/2 of Cl in CH3AlClO3, bonded to Al; its sort is unchecked against measurements", "r²SCAN": 204.92, "HSE06": 204.91, "PBEsol": 204.94}], "agreement": {"margin": 0.1, "all methods": {"on_each_member's_sign": {"agree": 2, "disagree": 0}, "on_each_pair's_order": {"agree": 1, "disagree": 0}}, "HSE06 against r²SCAN": {"on_each_member's_sign": {"agree": 2, "disagree": 0}, "on_each_pair's_order": {"agree": 1, "disagree": 0}, "mean_difference": -0.035, "mean_absolute_difference_as_percent_of_the_mean_size": 0.0, "mean_absolute_difference_in_changes_between_members_as_percent_of_their_mean_size": 1.9}, "PBEsol against r²SCAN": {"on_each_member's_sign": {"agree": 2, "disagree": 0}, "on_each_pair's_order": {"agree": 1, "disagree": 0}, "mean_difference": 0.05, "mean_absolute_difference_as_percent_of_the_mean_size": 0.0, "mean_absolute_difference_in_changes_between_members_as_percent_of_their_mean_size": 2.3}}}, {"quantity": "O 1s binding energy from the clean face's vacuum level, in eV", "methods_and_checks": ["Plane-wave PAW DFT in VASP 6.6.1, as the difference of total energies with and without a core hole, corrected on a surface for the hole's periodic images. Each functional takes the same structure, which r²SCAN+rVV10 in our DFT code relaxed, mostly from a learned potential's proposal. Each element's binding energies are tied to one measured line, so the functionals' agreement on their size shows little, and it's their changes between members that test them. The runs have a frozen core, and on our test molecules r²SCAN's 2p shifts of Al, Si, P and S were on average 6 to 7% larger than all-electron PySCF's, by up to 0.6 eV, and some metals' were off by as large a share or more. A small shift whose initial- and final-state parts nearly cancel can be off by a larger one. A member with unlike atoms of an element gives the sort that its note names. Unless the quantity names an element, that atom can be of another element from one member to the next, as the one that binds comes first. Outside metals each face has its own zero, its vacuum level, so a change of binding energy between faces includes that of their potentials, and spectra wouldn't show it as it stands. Members can differ in their site and coverage, and their own records have the known errors."], "members": [{"member": "hydroxylated α-Al₂O₃(0001), with 15.3 bridging OH per nm²", "note": "1s of O in CH3AlClO3, bonded to H and O; its own record has a doubt; its sort is unchecked against measurements. Its energy was slow to settle, probably as electrons drifted into a level that the hole pulls down, so every functional's value may include some or all of that transfer.", "r²SCAN": 537.18, "HSE06": 537.34, "PBEsol": 537.13}, {"member": "α-cristobalite SiO₂(101) with 4.9 single silanols per nm²", "note": "1s of O in CH3AlClO3, bonded to H and O; its own record has a doubt; its sort is unchecked against measurements. Its energy was slow to settle, probably as electrons drifted into a level that the hole pulls down, so every functional's value may include some or all of that transfer.", "r²SCAN": 539.45, "HSE06": 539.67, "PBEsol": 539.37}], "agreement": {"margin": 0.1, "all methods": {"on_each_member's_sign": {"agree": 2, "disagree": 0}, "on_each_pair's_order": {"agree": 1, "disagree": 0}}, "HSE06 against r²SCAN": {"on_each_member's_sign": {"agree": 2, "disagree": 0}, "on_each_pair's_order": {"agree": 1, "disagree": 0}, "mean_difference": 0.19, "mean_absolute_difference_as_percent_of_the_mean_size": 0.0, "mean_absolute_difference_in_changes_between_members_as_percent_of_their_mean_size": 2.6}, "PBEsol against r²SCAN": {"on_each_member's_sign": {"agree": 2, "disagree": 0}, "on_each_pair's_order": {"agree": 1, "disagree": 0}, "mean_difference": -0.065, "mean_absolute_difference_as_percent_of_the_mean_size": 0.0, "mean_absolute_difference_in_changes_between_members_as_percent_of_their_mean_size": 1.3}}}, {"quantity": "C 1s binding energy from the clean face's vacuum level, in eV", "methods_and_checks": ["Plane-wave PAW DFT in VASP 6.6.1, as the difference of total energies with and without a core hole, corrected on a surface for the hole's periodic images. Each functional takes the same structure, which r²SCAN+rVV10 in our DFT code relaxed, mostly from a learned potential's proposal. Each element's binding energies are tied to one measured line, so the functionals' agreement on their size shows little, and it's their changes between members that test them. The runs have a frozen core, and on our test molecules r²SCAN's 2p shifts of Al, Si, P and S were on average 6 to 7% larger than all-electron PySCF's, by up to 0.6 eV, and some metals' were off by as large a share or more. A small shift whose initial- and final-state parts nearly cancel can be off by a larger one. A member with unlike atoms of an element gives the sort that its note names. Unless the quantity names an element, that atom can be of another element from one member to the next, as the one that binds comes first. Outside metals each face has its own zero, its vacuum level, so a change of binding energy between faces includes that of their potentials, and spectra wouldn't show it as it stands. Members can differ in their site and coverage, and their own records have the known errors."], "members": [{"member": "hydroxylated α-Al₂O₃(0001), with 15.3 bridging OH per nm²", "note": "1s of C in CH3AlClO3, bonded to 2 H, O and Al; its sort is unchecked against measurements", "r²SCAN": 288.89, "HSE06": 288.98, "PBEsol": 288.99}, {"member": "α-cristobalite SiO₂(101) with 4.9 single silanols per nm²", "note": "1s of C in CH3AlClO3, bonded to 2 H, O and Al; its sort is unchecked against measurements", "r²SCAN": 291.03, "HSE06": 291.13, "PBEsol": 291.1}], "agreement": {"margin": 0.1, "all methods": {"on_each_member's_sign": {"agree": 2, "disagree": 0}, "on_each_pair's_order": {"agree": 1, "disagree": 0}}, "HSE06 against r²SCAN": {"on_each_member's_sign": {"agree": 2, "disagree": 0}, "on_each_pair's_order": {"agree": 1, "disagree": 0}, "mean_difference": 0.095, "mean_absolute_difference_as_percent_of_the_mean_size": 0.0, "mean_absolute_difference_in_changes_between_members_as_percent_of_their_mean_size": 0.5}, "PBEsol against r²SCAN": {"on_each_member's_sign": {"agree": 2, "disagree": 0}, "on_each_pair's_order": {"agree": 1, "disagree": 0}, "mean_difference": 0.085, "mean_absolute_difference_as_percent_of_the_mean_size": 0.0, "mean_absolute_difference_in_changes_between_members_as_percent_of_their_mean_size": 1.4}}}, {"quantity": "shift from the substrate's own line, of a surface atom that the species has changed, in eV", "methods_and_checks": ["Plane-wave PAW DFT in VASP 6.6.1, as the difference of total energies with and without a core hole, corrected on a surface for the hole's periodic images. Each functional takes the same structure, which r²SCAN+rVV10 in our DFT code relaxed, mostly from a learned potential's proposal. Each element's binding energies are tied to one measured line, so the functionals' agreement on their size shows little, and it's their changes between members that test them. The runs have a frozen core, and on our test molecules r²SCAN's 2p shifts of Al, Si, P and S were on average 6 to 7% larger than all-electron PySCF's, by up to 0.6 eV, and some metals' were off by as large a share or more. A small shift whose initial- and final-state parts nearly cancel can be off by a larger one. A member with unlike atoms of an element gives the sort that its note names. Unless the quantity names an element, that atom can be of another element from one member to the next, as the one that binds comes first. Outside metals each face has its own zero, its vacuum level, so a change of binding energy between faces includes that of their potentials, and spectra wouldn't show it as it stands. Members can differ in their site and coverage, and their own records have the known errors."], "members": [{"member": "hydroxylated α-Al₂O₃(0001), with 15.3 bridging OH per nm²", "note": "1s of surface O bonded to 2 Al, and to Al of the species; its sort is unchecked against measurements", "r²SCAN": -0.24, "HSE06": -0.24, "PBEsol": -0.24}, {"member": "α-cristobalite SiO₂(101) with 4.9 single silanols per nm²", "note": "1s of surface O bonded to Si, and to Al of the species; its sort is unchecked against measurements", "r²SCAN": -0.98, "HSE06": -1.0, "PBEsol": -0.94}], "agreement": {"margin": 0.1, "all methods": {"on_each_member's_sign": {"agree": 2, "disagree": 0}, "on_each_pair's_order": {"agree": 1, "disagree": 0}}, "HSE06 against r²SCAN": {"on_each_member's_sign": {"agree": 2, "disagree": 0}, "on_each_pair's_order": {"agree": 1, "disagree": 0}, "mean_difference": -0.01, "mean_absolute_difference_as_percent_of_the_mean_size": 1.6, "mean_absolute_difference_in_changes_between_members_as_percent_of_their_mean_size": 2.7}, "PBEsol against r²SCAN": {"on_each_member's_sign": {"agree": 2, "disagree": 0}, "on_each_pair's_order": {"agree": 1, "disagree": 0}, "mean_difference": 0.02, "mean_absolute_difference_as_percent_of_the_mean_size": 3.3, "mean_absolute_difference_in_changes_between_members_as_percent_of_their_mean_size": 5.4}}}]}